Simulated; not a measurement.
{"film": "Mo3Si", "face": "Mo₃Si(110)", "precursor": "MoF5", "co_reactants": ["Si2Cl6", "H2"], "about": "A calculated cycle of thermal atomic layer deposition (ALD), in growth on one face of the film itself, so it says nothing of nucleation on another material. Its values are calculated, and use a measurement only where they say so. The precursor and the process may never have been tried, and volatility wasn't calculated. * marks an adsorbed species, (g) a gas and (s) a solid. Formulas show which atoms are joined, and no multiple bonds.", "caveat": "In rev-vdW-DF2's tests of this slab with Cl, CO and an adatom, a finer k-mesh than the energies' moved an energy of adsorption by up to 0.008 eV (0.5%), a wider cell (where the site was the same) by 0.005 eV (0.3%), and more held layers by 0.05 eV (3.1%), where the percentages are of those energies' mean size.", "series": ["Thermal ALD on Mo₃Si(110) with Si2Cl6 and then H2, in which the metal's precursor changes", "Thermal ALD on Mo₃Si(110) from MoF5, in which the co-reactant changes", "Thermal ALD from MoF5 and Si2Cl6 and then H2, in which the film or its face changes"], "conditions": "MoF5 at 10 Pa for 2 s, then Si2Cl6 at 100 Pa for 10 s, then H2 at 100 Pa for 10 s, each followed by 5 s in vacuum. Single MoF5 units are in equilibrium with larger molecules, which are taken to land as such units with no barrier.", "method": {"slab": "The slab was cut from the crystal at rev-vdW-DF2's lattice (a = 4.891 Å), and is 6.7 Å thick, with its lowest 44% of atoms held and Si outermost. In rev-vdW-DF2 it had the lowest surface energy of 15 endings of 5 low-index faces that aren't polar, each in its smallest cell, at chemical potentials midway between those of the film's equilibria with its two neighbouring solids.", "dft": "Plane-wave PAW DFT in our DFT code. Each adsorbed fragment and each step was calculated alone on a slab about 11 to 14 Å wide. Learned potentials proposed poses and paths, and rev-vdW-DF2 gave the structures and the adsorbates' harmonic vibrations. r²SCAN+rVV10, optB88-vdW and RPBE are single points on those. optB88-vdW is close kin to rev-vdW-DF2, so their agreement shows little. RPBE has no dispersion, and can leave a molecule unbound on those structures, which acts as a false barrier to its landing, so its kinetics means little for bulky precursors.", "network": "The steps were listed by rule: the loss of each ligand, the scissions of small fragments, chosen transfers of H and of ligands, and the ways to volatile products. A step outside that list may be faster. A metal complex or silane that any of our cycles doses is taken only in the pose in which it lands, even where a step makes it on the face. Some have a form that is lower by 0.2 to about 2 eV, so such a step can be far too slow.", "rates": "Harmonic transition-state theory, on the adsorbates' own modes less a saddle's lowest, with those under 50 cm⁻¹ raised to that, and ideal gases with their full entropy. There's no tunnelling, and equivalent paths count once. Diffusion and a molecule's landing in its adsorbed state are assumed to have no barrier. An atom joins or leaves a solid, with no barrier, as a bare adatom. On a flat face a lone one usually lies well above the solid, so the last ligand may leave more easily at a real step or island. A metal atom can also do so with one of the face's O, as at a kink, and in a further run with one halogen. Either can give etching, which may or may not be real. Where DFT's layers of a compound film's own elements, or of Al or Zn, gather into islands, atoms also pass straight between those and the solids, which can speed etching as well as growth, though a step's values are a lone adatom's. Other atoms first have to leave theirs.", "simulation": "Our own mean-field rate equations, with 15 sites a nm² and nothing fitted to measurements, ran from the clean face for up to 100 cycles. Residues can go on building up for thousands, so even a growth that isn't marked as still changing may later fall, or stop. By-products never return, one with a metal, Si or B but no C or H leaves no faster than its vapour pressure in that functional allows (where it isn't also a reactant, and the calculated solids and 100 Pa of O2 can make it up; RPBE's is often many powers of ten above the others', and can give false etching), and the face keeps its structure. In a cycle, residues stay on top and block the face, and a solid that their chemical potentials favour is only noted. The precursor was also run by itself, on the steps that all its cycles on this face share, and once more with its metal's carbides, nitrides, oxides and phosphides free to grow and one atomic layer of the film within reach. Any carbon of its own can also become graphite, with no barrier, in a third such run, and in no other. In those three its own O, and its N except on a nitride, are crowded as its other fragments are. No other solid has a surface of its own, so the model can miss the growth of an oxide that ends a real window. The cycles ended sooner only where they repeated exactly, or were very slow to integrate. Any others are marked as still changing if their deposit varied by over 5% plus 0.005 atoms a nm² in the last 30, unless they swing. A swing's mean can depend on the time steps. The metal and each calculated compound of the film's two elements can grow, with no barrier to nucleation or to mixing, though a bare metal atom reaches a compound only through its pure solid, and one atomic layer of the earlier film can react in each cycle, or in the whole of a reactant's run by itself. Many windows rest on that depth. Si or B that nothing takes up stays adsorbed, so its dose limits itself by assumption. Bare foreign adatoms that are under 1e-20 a site name no solid, unless the face also holds islands of them, or bare carbon chains.", "crowding": "A fragment's binding weakens as in DFT's layers of it, or of one with the same two or more atoms other than H, and steeply beyond the densest, which a small cell can make too sharp for a large ligand. Any other, and NH3, is raised by the layer's spreading pressure times its van der Waals footprint, and if it's volatile by at most its binding. Any attraction in DFT's layers is left out, unless single atoms gather into islands. A gas with a calculated vapour pressure counts as volatile above 1e-4 Pa, a sharp switch that can itself start or stop the growth. Only this cycle's own layers lend their curves, so another cycle on this face may crowd the same fragment differently. A molecule that may lie on top of the layer takes almost no room, so one that evaporates slowly can pile up past a layer. A metal complex's saddle is raised as its reactants are, and any other by the mean of its two sides. There are no hydrogen bonds between unlike species, so NH3 and H2O are hindered too much. In 5678 of our rev-vdW-DF2 calculations of a fragment or a saddle in a layer of another, made after this rule was chosen, the mean rise was 0.52 eV, and 0.80 eV by this rule, whose mean error was 0.50 eV (77% of the rises' mean size). 40% of those layers were of O, CO, Cl or F, and 75% on pure metals. A full layer can jam, since a step's products need their whole size in it, which can give a false lack of growth. Growth can be very sensitive to those sizes: making one residue 7% smaller cut one cycle's a hundredfold, and giving fragments that differ only in H their own sizes, in place of one, moved some onsets by over 200 K, in several functionals alike. The model also assumes that H crowds only H, that bare metal atoms crowd only each other, that a co-reactant's own O, N, halogen, Si, B, Al or Zn species crowd only each other (but for O beside a halide or oxide precursor), and that all the rest crowd each other. In DFT's layers those groups do crowd each other. The assumption stands in for a real layer's defects and for reactions on top of it, so the groups' amounts can add up to more than a real face holds. One further run has a single group."}, "checks_against_measurements": ["This model missed our pass mark against published processes (70% of each outcome right, and temperatures within 50 K, better than guessing their median and 75% in order). So did an earlier version, whose cases guided its changes. It ran at its own doses, on flat faces, and is fitted to no case, but wasn't built blind to any. Growth counted, self-limited or not, at any temperature that the paper tried, unless one foreign solid stayed favoured. The figures are rev-vdW-DF2's. Its new cases are too few for a pass. Of 6 processes that grew the metal, it grew it in 3, but all of those are just old cases with one more dose. In 6 that grew an oxide or a nitride, it grew no metal, but nothing else either. For 7 precursors, its temperatures of decomposition were a mean 219 K from the published ones (42% of the absolute temperature; +162 K with its sign), or 120 K (23%; +40 K) if their carbon can become graphite, against 85 K for guessing their median. Many of the published ones are only upper bounds, and one is disputed. On the old cases, which are no test of the changes, it grew the metal in 19 of the 24 that did (RPBE in 4, and rev-vdW-DF2 in 2 if every adsorbate crowds every other), and wrongly in 3 of the 11 that didn't. It was off by 78 K (16%; +58 K) in 18 lowest reported temperatures of growth, against 47 K for guessing, and by 267 K (50%; +255 K) in 8 of decomposition, or 126 K (24%; +37 K) with graphite, against 86 K. Temperatures outside 50 to 650 °C count as those ends, and without graphite 9 of the 15 precursors didn't decompose below 650 °C. Most of the processes that grew the metal burn the ligands of Ru, Rh or Ir, and none confirms the model's growth from a chloride, or of a silicide or an aluminide.", "Against the tabulated enthalpies of 26 whole reactions of 12 precursors (halides, carbonyls and RuO₄), for each molecule of precursor, the mean absolute error was 1.57 eV (47% of the mean size) in rev-vdW-DF2, 1.59 (47%) in r²SCAN+rVV10, 1.94 (57%) in optB88-vdW and 1.76 (52%) in RPBE. Every one was too far uphill in every method, so the methods' spread doesn't show this error. VASP repeated three of them in all but RPBE, and was a further 0.05 to 0.36 eV uphill (2% to 13% of the error). In rev-vdW-DF2, 93 differences between them of over 0.3 eV (5.1 on average) were 15% off, and 95% had the right sign. So rev-vdW-DF2 missed our pass mark (0.5 eV and 15%). For 3 that burn two precursors' ligands, the mean absolute error was 5.53 eV (8.9% of the mean size) in rev-vdW-DF2, 4.46 (7.1%) in r²SCAN+rVV10, 5.67 (9.1%) in optB88-vdW and 4.88 (7.8%) in RPBE. So rev-vdW-DF2 missed our pass mark (the same).", "Against 15 barriers of small molecules on Ru, Rh, Ir and NiAl, derived from measurements (three are those of functionals that match molecular beams, one of them RPBE), the mean absolute error was 0.41 eV (46% of the mean size) in rev-vdW-DF2, 0.50 (55%) in r²SCAN+rVV10, 0.35 (39%) in optB88-vdW and 0.16 (18%) in RPBE. On average rev-vdW-DF2 put the 7 from the gas 0.56 eV (77%) too low, the 5 splittings on the surface 0.29 eV (31%) too low and the 3 recombinations 0.28 eV (22%) too high. In rev-vdW-DF2, 29 differences between them of over 0.2 eV (0.87 on average) were 58% off, and 86% had the right sign. So rev-vdW-DF2 missed our pass mark (0.2 eV and 25%, with differences under 50% off and 85% right in sign). RPBE met it. Trends between faces are barely tested. No measured case had a halogen, a precursor or a large ligand, or was on Mo or a silicide.", "Against 9 binding energies of H, O and small molecules on Ru, Rh and Ir, derived from measurements, the mean absolute error was 0.33 eV (29% of the mean size) in rev-vdW-DF2, 0.49 (43%) in r²SCAN+rVV10, 0.33 (29%) in optB88-vdW and 0.29 (25%) in RPBE. In rev-vdW-DF2, all of them were too strong. RPBE's error is mostly that of NH₃ and two alkanes, which it binds too weakly or not at all. In rev-vdW-DF2, 7 differences between them of over 0.2 eV (0.61 on average) were 25% off, and 100% had the right sign. So rev-vdW-DF2 missed our pass mark (0.2 eV and 25%, with differences under 50% off and 85% right in sign). Trends between faces are barely tested. No measured case had a halogen, a precursor or a large ligand, or was on Mo or a compound."], "this_network": {"fragments": 52, "steps": {"with a saddle": 66, "with no saddle on their lowest proposed path": 3, "with an estimated top": 3, "dropped, since a fragment of theirs falls apart by itself": 2}, "layers": 9}, "how_steps_are_given": "Each functional's list is the reaction energy and the barrier (electronic, in eV), and log10 of the rate constant per second at 200, 300 and 400 °C. All are for the bare face, and count from reactants that lie apart, so crowding changes them. A rate is the constant times each reactant's coverage, and a landing's is for one site at its dose's pressure. The bonds and the prefactor are rev-vdW-DF2's, and the prefactor goes with the electronic barrier at 300 °C. The lists of fastest steps rank only scissions, chosen transfers and desorption, and not additions or most other reverse steps, which may be faster.", "cycle": {"simulation": "rev-vdW-DF2's at 325 °C", "outcome": "self-limited growth, off the film's composition", "its last cycle's balance for each Mo atom, to two figures, without traces but with side reactions, which an endless supply of gas can make huge": "25 MoF5(g) + 3.1 Si2Cl6(g) + 11 H2(g) → Mo(s) + 0.45 MoF6(g) + 24 MoF4(g) + 0.095 SiClF3(g) + 6.1 SiF4(g) + 18 HCl(g) + 4 HF(g)", "route": "One closed route along that cycle's net flows, for one unit of Mo. Others run beside it, so its net reaction needn't be the balance.", "net": {"reaction": "MoF5(g) + 5/8 Si2Cl6(g) + 15/8 H2(g) → Mo(s) + 5/4 SiF4(g) + 15/4 HCl(g)", "electronic energy, and free energy at 200, 300 and 400 °C with each gas at 1 bar, in eV": {"rev-vdW-DF2": [-2.85, -3.63, -3.8, -3.96], "r²SCAN+rVV10": [-2.99, -3.78, -3.94, -4.1], "optB88-vdW": [-2.6, -3.38, -3.54, -3.71], "RPBE": [-2.61, -3.39, -3.56, -3.72]}, "agreement": "The functionals agree on the sign at 300 °C, where they differ by up to 0.40 eV, or 11% of its mean size.", "by_other_methods": {"about": "Enthalpy at 298 K, partly from measurement. The gases and the solid's free atoms are in each method, in Gaussians, with rev-vdW-DF2's vibrations. The atoms condense by their elements' measured enthalpies of sublimation (CRC Handbook, 2000), and a compound forms from its elements in rev-vdW-DF2. It has no spin–orbit coupling, whose lowering of a heavy atom would put deposition further downhill. No rate or simulation uses it. Against the tabulated enthalpies of 12 reductions of gaseous halides and oxides by H₂, the mean absolute error was 0.46 eV (20% of the mean size) in ωB97M-V, 0.55 (23%) in ωB97M(2) and 0.35 (15%) in CCSD(T). So ωB97M-V missed our pass mark (0.5 eV and 15%). On the 26 reactions by which the slabs' methods were checked, the mean absolute error was 0.72 eV (21% of the mean size) in ωB97M-V, 0.85 (25%) in ωB97M(2) and 0.32 (9.4%) in CCSD(T). On the 3 that burn ligands, the mean absolute error was 1.68 eV (2.7% of the mean size) in ωB97M-V, 1.68 (2.7%) in ωB97M(2) and 0.32 (2.1%) in CCSD(T) (on the 1 that gave a value). No scored case had Rh or Ir.", "enthalpy_at_25_°C_eV": {"CCSD(T)": -5.08, "ωB97M-V": -4.42, "ωB97M(2)": -4.25}}}, "doses": [{"dose": "MoF5", "sum": "MoF5(g) → Mo(s) + 5 F*", "steps": [{"step": "MoF5(g) → MoF5*", "rev-vdW-DF2": [-2.89, 0.0, 3.8, 3.7, 3.7], "r²SCAN+rVV10": [-3.13, 0.0, 3.6, 3.7, 3.7], "optB88-vdW": [-2.91, 0.0, 3.8, 3.7, 3.7], "RPBE": [-1.48, 0.0, 3.8, 3.7, 3.7]}, {"step": "MoF5* → MoF4* + F*", "note": "In DFT further bonds parted beyond its top.", "rev-vdW-DF2": [-0.73, 0.21, 11.0, 11.4, 11.7], "r²SCAN+rVV10": [-0.6, 0.23, 10.7, 11.2, 11.5], "optB88-vdW": [-0.73, 0.21, 10.9, 11.3, 11.6], "RPBE": [-0.98, 0.12, 12.0, 12.2, 12.3], "bonds_at_the_saddle": "Mo–F 2.96 Å", "log10_prefactor": 13.2}, {"step": "MoF4* → MoF3* + F*", "rev-vdW-DF2": [-0.45, 0.13, 11.2, 11.4, 11.6], "r²SCAN+rVV10": [-0.43, 0.14, 11.1, 11.3, 11.5], "optB88-vdW": [-0.45, 0.13, 11.2, 11.4, 11.6], "RPBE": [-0.55, 0.16, 10.8, 11.1, 11.3], "bonds_at_the_saddle": "Mo–F 3.04 Å", "log10_prefactor": 12.6}, {"step": "MoF3* → MoF2* + F*", "note": "In DFT further bonds parted beyond its top.", "rev-vdW-DF2": [-0.08, 0.08, 12.7, 12.9, 13.0], "r²SCAN+rVV10": [0.05, 0.09, 12.6, 12.8, 12.9], "optB88-vdW": [-0.08, 0.1, 12.5, 12.7, 12.8], "RPBE": [-0.26, 0.0, 13.0, 13.1, 13.1], "bonds_at_the_saddle": "Mo–F 2.54 Å", "log10_prefactor": 13.6}, {"step": "MoF2* → MoF* + F*", "rev-vdW-DF2": [-0.5, 0.07, 11.7, 11.8, 11.9], "r²SCAN+rVV10": [-0.52, 0.09, 11.5, 11.6, 11.7], "optB88-vdW": [-0.49, 0.08, 11.6, 11.8, 11.9], "RPBE": [-0.54, 0.09, 11.5, 11.6, 11.8], "bonds_at_the_saddle": "Mo–F 1.99 Å", "log10_prefactor": 12.4}, {"step": "MoF* → Mo* + F*", "rev-vdW-DF2": [0.46, 1.07, 0.5, 2.5, 3.9], "r²SCAN+rVV10": [0.5, 1.11, 0.0, 2.1, 3.6], "optB88-vdW": [0.44, 1.01, 1.1, 3.0, 4.3], "RPBE": [0.49, 1.1, 0.2, 2.3, 3.7], "bonds_at_the_saddle": "Mo–F 4.24 Å", "log10_prefactor": 11.9}, {"step": "Mo* → Mo(s)", "reaction_energy_eV": {"rev-vdW-DF2": -1.19, "r²SCAN+rVV10": -1.27, "optB88-vdW": -1.19, "RPBE": -1.09}}]}, {"dose": "Si2Cl6", "sum": "5/8 Si2Cl6(g) + 5 F* → 5/4 SiF4(g) + 15/4 Cl*", "steps": [{"step": "Si2Cl6(g) → Si2Cl6*", "times": "5/8", "rev-vdW-DF2": [-0.66, 0.0, 4.7, 4.7, 4.6], "r²SCAN+rVV10": [-0.71, 0.0, 4.7, 4.7, 4.6], "optB88-vdW": [-0.74, 0.0, 4.7, 4.7, 4.6], "RPBE": [0.93, 0.93, -10.2, -8.2, -6.8]}, {"step": "Si2Cl6* → 2 SiCl3*", "times": "5/8", "note": "Its top isn't a converged saddle, but is held where a learned potential's was.", "rev-vdW-DF2": [-2.06, 0.08, 12.7, 12.8, 12.9], "r²SCAN+rVV10": [-1.88, 0.56, 7.5, 8.5, 9.2], "optB88-vdW": [-2.0, 0.24, 10.9, 11.3, 11.6], "RPBE": [-2.04, 0.69, 6.2, 7.4, 8.3], "log10_prefactor": 13.5}, {"step": "SiCl3* → SiCl2* + Cl*", "times": "5/4", "rev-vdW-DF2": [0.09, 0.33, 9.5, 10.1, 10.6], "r²SCAN+rVV10": [0.09, 0.42, 8.7, 9.4, 10.0], "optB88-vdW": [0.14, 0.35, 9.3, 10.0, 10.4], "RPBE": [0.15, 0.45, 8.3, 9.2, 9.7], "bonds_at_the_saddle": "Si–Cl 3.01 Å", "log10_prefactor": 13.1}, {"step": "SiCl2* + F* → SiCl2F*", "times": "5/4", "rev-vdW-DF2": [-0.32, 0.35, 9.1, 9.7, 10.2], "r²SCAN+rVV10": [-0.35, 0.38, 8.8, 9.5, 10.0], "optB88-vdW": [-0.35, 0.32, 9.4, 10.0, 10.4], "RPBE": [-0.25, 0.34, 9.2, 9.8, 10.2], "bonds_at_the_saddle": "F–Si 2.43 Å", "log10_prefactor": 12.8}, {"step": "SiCl2F* → SiClF* + Cl*", "times": "5/4", "rev-vdW-DF2": [0.17, 0.36, 9.3, 9.9, 10.4], "r²SCAN+rVV10": [0.19, 0.45, 8.4, 9.2, 9.8], "optB88-vdW": [0.23, 0.39, 9.0, 9.7, 10.2], "RPBE": [0.28, 0.5, 7.8, 8.7, 9.3], "bonds_at_the_saddle": "Si–Cl 3.13 Å", "log10_prefactor": 13.1}, {"step": "SiClF* + F* → SiClF2*", "times": "5/4", "rev-vdW-DF2": [-0.41, 0.27, 10.0, 10.5, 10.9], "r²SCAN+rVV10": [-0.46, 0.29, 9.8, 10.4, 10.7], "optB88-vdW": [-0.44, 0.24, 10.3, 10.8, 11.1], "RPBE": [-0.37, 0.23, 10.4, 10.9, 11.2], "bonds_at_the_saddle": "Si–F 2.64 Å", "log10_prefactor": 12.9}, {"step": "SiClF2* → SiF2* + Cl*", "times": "5/4", "rev-vdW-DF2": [0.35, 0.45, 8.4, 9.3, 9.9], "r²SCAN+rVV10": [0.37, 0.49, 8.0, 8.9, 9.6], "optB88-vdW": [0.38, 0.46, 8.4, 9.2, 9.8], "RPBE": [0.32, 0.39, 9.1, 9.8, 10.3], "bonds_at_the_saddle": "Si–Cl 3.23 Å", "log10_prefactor": 13.2}, {"step": "SiF2* + F* → SiF3*", "times": "5/4", "rev-vdW-DF2": [-0.35, 0.08, 11.5, 11.7, 11.8], "r²SCAN+rVV10": [-0.41, 0.11, 11.2, 11.4, 11.6], "optB88-vdW": [-0.4, 0.08, 11.5, 11.6, 11.7], "RPBE": [-0.32, 0.17, 10.6, 10.9, 11.1], "bonds_at_the_saddle": "Si–F 2.72 Å", "log10_prefactor": 12.4}, {"step": "SiF3* + F* → SiF4*", "times": "5/4", "rev-vdW-DF2": [0.43, 1.08, 0.5, 2.5, 3.9], "r²SCAN+rVV10": [0.26, 1.06, 0.8, 2.7, 4.1], "optB88-vdW": [0.44, 1.1, 0.4, 2.4, 3.8], "RPBE": [0.26, 1.31, -1.9, 0.5, 2.2], "bonds_at_the_saddle": "Si–F 2.03 Å", "log10_prefactor": 12.0}, {"step": "SiF4* → SiF4(g)", "times": "5/4", "rev-vdW-DF2": [0.21, 0.21, 13.0, 13.1, 13.1], "r²SCAN+rVV10": [0.28, 0.28, 12.4, 12.7, 12.9], "optB88-vdW": [0.29, 0.29, 12.2, 12.6, 12.8], "RPBE": [-0.1, 0.0, 13.0, 13.1, 13.1], "log10_prefactor": 15.0}]}, {"dose": "H2", "sum": "15/8 H2(g) + 15/4 Cl* → 15/4 HCl(g)", "steps": [{"step": "H2(g) → H2*", "times": "15/8", "rev-vdW-DF2": [-0.38, 0.0, 5.8, 5.7, 5.7], "r²SCAN+rVV10": [-0.45, 0.0, 5.8, 5.7, 5.7], "optB88-vdW": [-0.32, 0.0, 5.8, 5.7, 5.7], "RPBE": [-0.16, 0.0, 4.8, 4.7, 4.7]}, {"step": "H2* → 2 H*", "times": "15/8", "rev-vdW-DF2": [0.2, 0.24, 10.7, 11.1, 11.3], "r²SCAN+rVV10": [0.16, 0.26, 11.1, 11.4, 11.6], "optB88-vdW": [0.27, 0.27, 9.9, 10.4, 10.7], "RPBE": [0.3, 0.3, 9.7, 10.2, 10.6], "bonds_at_the_saddle": "H–H 1.39 Å", "log10_prefactor": 13.2}, {"step": "Cl* + H* → HCl*", "times": "15/4", "rev-vdW-DF2": [0.87, 0.92, 4.7, 6.5, 7.7], "r²SCAN+rVV10": [0.9, 0.96, 4.3, 6.1, 7.4], "optB88-vdW": [0.83, 0.88, 5.1, 6.8, 8.0], "RPBE": [0.72, 0.74, 6.5, 8.0, 9.1], "bonds_at_the_saddle": "Cl–H 1.33 Å", "log10_prefactor": 14.6}, {"step": "HCl* → HCl(g)", "times": "15/4", "rev-vdW-DF2": [0.29, 0.29, 11.6, 12.0, 12.2], "r²SCAN+rVV10": [0.32, 0.32, 11.2, 11.7, 12.0], "optB88-vdW": [0.3, 0.3, 11.5, 11.9, 12.2], "RPBE": [-0.12, 0.0, 13.0, 13.1, 13.1], "log10_prefactor": 14.5}]}]}, "competing_reactions": {"fastest_steps_of_each_reactant_and_ligand": {"MoF5*": [{"step": "MoF5* → MoF4* + F*", "values": "as above"}, {"step": "MoF5* + Si* → MoF4* + SiF*", "note": "Its top isn't a converged saddle, but is held where a learned potential's was.", "rev-vdW-DF2": [-0.64, 0.84, 3.8, 5.4, 6.5], "r²SCAN+rVV10": [-0.57, 1.01, 2.0, 3.9, 5.2], "optB88-vdW": [-0.69, 0.69, 5.4, 6.7, 7.6], "RPBE": [-0.96, 0.84, 3.8, 5.4, 6.5], "log10_prefactor": 12.8}, {"step": "MoF5* + SiCl3* → MoF4* + SiCl3F*", "note": "In DFT further bonds parted beyond its top.", "rev-vdW-DF2": [0.15, 0.9, 3.7, 5.4, 6.5], "r²SCAN+rVV10": [0.09, 1.01, 2.5, 4.4, 5.7], "optB88-vdW": [0.1, 0.82, 4.5, 6.0, 7.1], "RPBE": [-0.34, 0.9, 3.7, 5.3, 6.5], "bonds_at_the_saddle": "Mo–F 1.90 Å, F–Si 2.96 Å", "log10_prefactor": 13.3}, {"step": "MoF5* → MoF5(g)", "rev-vdW-DF2": [2.89, 2.89, -10.7, -5.5, -1.9], "r²SCAN+rVV10": [3.13, 3.13, -13.2, -7.6, -3.7], "optB88-vdW": [2.91, 2.91, -11.0, -5.7, -2.1], "RPBE": [1.48, 1.48, 4.3, 6.9, 8.6], "log10_prefactor": 19.9}], "Si2Cl6*": [{"step": "Si2Cl6* → 2 SiCl3*", "values": "as above"}, {"step": "Si2Cl6* → SiCl2SiCl3* + Cl*", "note": "Its top is the highest of several saddles.", "rev-vdW-DF2": [-1.39, 0.02, 11.9, 12.0, 12.0], "r²SCAN+rVV10": [-1.23, 0.07, 11.5, 11.6, 11.7], "optB88-vdW": [-1.33, 0.05, 11.6, 11.7, 11.8], "RPBE": [-1.27, 0.13, 10.8, 11.1, 11.2], "bonds_at_the_saddle": "Si–Cl 2.13 Å", "log10_prefactor": 12.2}, {"step": "Si2Cl6* → Si2Cl6(g)", "rev-vdW-DF2": [0.66, 0.66, 10.9, 11.9, 12.6], "r²SCAN+rVV10": [0.71, 0.71, 10.4, 11.5, 12.3], "optB88-vdW": [0.74, 0.74, 10.0, 11.2, 12.0], "RPBE": [-0.93, 0.0, 13.0, 13.1, 13.1], "log10_prefactor": 17.7}], "H2*": [{"step": "H2* → H2(g)", "rev-vdW-DF2": [0.38, 0.38, 11.6, 12.2, 12.5], "r²SCAN+rVV10": [0.45, 0.45, 10.9, 11.5, 12.0], "optB88-vdW": [0.32, 0.32, 12.2, 12.6, 12.9], "RPBE": [0.16, 0.16, 13.0, 13.1, 13.1], "log10_prefactor": 15.5}, {"step": "H2* → 2 H*", "values": "as above"}, {"step": "H2* + F* → HF* + H*", "rev-vdW-DF2": [1.24, 1.24, 0.5, 2.7, 4.1], "r²SCAN+rVV10": [1.24, 1.26, -0.3, 1.9, 3.5], "optB88-vdW": [1.33, 1.33, -0.5, 2.2, 4.0], "RPBE": [1.23, 1.28, -0.4, 1.8, 3.4], "bonds_at_the_saddle": "H–H 1.05 Å, H–F 1.21 Å", "log10_prefactor": 13.6}]}, "the_precursor_alone": {"about": "One dose and purge of the precursor on the clean face at 400 °C, in rev-vdW-DF2's simulation.", "gases_given_off_less_taken_up_per_nm2": {"MoF5(g)": -12, "MoF4(g)": 6.9, "SiF4(g)": 3.8, "MoF6(g)": 0.14}, "left_on_each_nm2": {"F*": 18}, "one_of_its_routes": "MoF5(g) → MoF4(g) + F*", "steps": [{"step": "MoF5(g) → MoF5*", "values": "as above"}, {"step": "MoF5* → MoF4* + F*", "values": "as above"}, {"step": "MoF4* → MoF4(g)", "rev-vdW-DF2": [3.41, 3.41, -16.4, -10.3, -6.0], "r²SCAN+rVV10": [3.32, 3.32, -15.5, -9.5, -5.3], "optB88-vdW": [3.36, 3.36, -15.9, -9.9, -5.6], "RPBE": [2.08, 2.08, -2.3, 1.4, 4.0], "log10_prefactor": 19.7}]}, "by_thermodynamics": {"about": "Each reactant's most favourable overall reaction by itself or with the film, whatever its rate, among the calculated solids and this network's gases, by rev-vdW-DF2's free energy at 300 °C.", "MoF5": {"reaction": "5/4 Mo3Si(s) + MoF5(g) → 19/4 Mo(s) + 5/4 SiF4(g)", "electronic energy, and free energy at 200, 300 and 400 °C with each gas at 1 bar, in eV": {"rev-vdW-DF2": [-4.02, -3.92, -3.9, -3.89], "r²SCAN+rVV10": [-4.13, -4.03, -4.02, -4.0], "optB88-vdW": [-4.18, -4.08, -4.06, -4.05], "RPBE": [-3.56, -3.46, -3.45, -3.43]}, "agreement": "The functionals agree on the sign at 300 °C, where they differ by up to 0.61 eV, or 16% of its mean size."}, "Si2Cl6": {"reaction": "5/8 Mo3Si(s) + Si2Cl6(g) → 3/8 Mo5Si3(s) + 3/2 SiCl4(g)", "electronic energy, and free energy at 200, 300 and 400 °C with each gas at 1 bar, in eV": {"rev-vdW-DF2": [-0.46, -0.73, -0.78, -0.82], "r²SCAN+rVV10": [-0.54, -0.81, -0.86, -0.91], "optB88-vdW": [-0.35, -0.62, -0.67, -0.72], "RPBE": [-0.49, -0.76, -0.81, -0.86]}, "agreement": "The functionals agree on the sign at 300 °C, where they differ by up to 0.19 eV, or 24% of its mean size."}, "H2": "none"}, "decomposition_in_the_gas": {"method": "Single points in Gaussian bases in our DFT code, on PBE0-D3(BJ) structures, for the single steps that a search with the learned potential OrbMol-v2 found likeliest. Saddles have transition-state theory's rates, and bonds that break without one a ceiling, from rejoining at every collision. The rates are for 10 Pa of the vapour in 100 Pa of N2, and are forward ones alone, so less is lost where the products rejoin. Surfaces, chains and routes of several steps aren't counted, and can be far faster. Against 5 measured rates of silanes' and aluminium alkyls' eliminations at high pressure, the rates were off by a mean factor of 18.1 in ωB97M-V, 19.8 in PBE0-D3(BJ) and 86.0 in r²SCAN-D4. As free-energy barriers, in ωB97M-V, 8 differences between them of over 0.2 eV (0.68 on average) were 29% off, and 100% had the right sign. So ωB97M-V missed our pass mark (tenfold, with differences under 50% off and 85% right in sign). No transition metal's rate was checked, nor the slowing at low pressure. These rates aren't in the simulation.", "MoF5": {"fastest_at_400_°C": "MoF5 → MoF4 + F", "log10 of a ceiling on the calculated channels' forward rate per second at 200, 300 and 400 °C": {"ωB97M-V": [-25.5, -18.1, -12.9], "PBE0-D3(BJ)": [-25.1, -17.8, -12.7], "r²SCAN-D4": [-29.7, -21.5, -15.8], "ωB97M(2)": [-26.7, -18.9, -13.6], "CCSD(T)": [-25.3, -17.9, -12.8]}, "notes_on_the_results": {"doubts": ["The splitting of Mo2F10 or Mo3F15 isn't counted as decomposition. In ωB97M-V, 0.483% of the formula units in 10 Pa are single MoF5 at 100 °C, and 100% at 400 °C. The total lacks their reactions with each other, and the oligomers' own channels."]}}, "Si2Cl6": {"fastest_at_400_°C": "Si2Cl6 → SiCl4 + SiCl2", "log10 of the calculated channels' forward rate per second at 200, 300 and 400 °C": {"ωB97M-V": [-7.2, -3.5, -1.0], "PBE0-D3(BJ)": [-7.7, -3.9, -1.3], "r²SCAN-D4": [-7.7, -4.0, -1.3], "ωB97M(2)": [-8.3, -4.4, -1.7], "CCSD(T)": [-8.8, -4.8, -2.1]}}, "H2": {"fastest_at_400_°C": "H2 → 2 H", "log10 of a ceiling on the calculated channels' forward rate per second at 200, 300 and 400 °C": {"ωB97M-V": [-39.8, -31.6, -25.8], "PBE0-D3(BJ)": [-38.0, -30.1, -24.5], "r²SCAN-D4": [-39.4, -31.3, -25.6], "ωB97M(2)": [-39.8, -31.6, -25.8], "CCSD(T)": [-40.2, -31.9, -26.1]}}}}, "simulated_growth": {"about": "Simulated every 25 °C. Growth is the metal's atoms a nm² in the last cycle, and counts from 0.15. It's unlimited, as in chemical vapour deposition, if it's over 30 or if a dose of the precursor by itself still deposits over a quarter as much after 200 to 1,900 s of it, on the shared steps, which lack any traps or routes that this cycle's add. That deposit may then still be changing, by tenfold or more. What one reactant deposits otherwise is named at about that share, and etching is a net loss of the metal. Such rates assume an endless supply of gas. Self-limited growth needn't be saturated, since the cycle may clear the residues that stop a reactant by itself. A window is where growth is self-limited, the metal's share of the deposit is within 9 at.% of the film's, the precursor doesn't go on depositing with its residues, and no foreign solid is named. One is named only if it's favoured at the end of every dose (in unlimited growth, of the precursor's), among the elements and the incomplete set of compounds, nearly all binary, that were calculated. The face also has to hold over one atom a nm² of each of its foreign elements, even if only in whole ligands, so a solid may be favoured within a window too. Of several, the one that gains most for each of its atoms is named, though another may be more stable. All four functionals put every checked deposition from a halide, a carbonyl or RuO4 too far uphill, by about half of its enthalpy's mean size, so a lack of growth, or etching, may be false even where they agree.", "doubt": "MoF4 leaves as fast as its vapour pressure in the model allows at 100 to 125 °C in rev-vdW-DF2; 200 to 250 °C in r²SCAN+rVV10; 150 to 200 °C in optB88-vdW. That rate is an upper bound, and the pressure can be several powers of ten off, so any etching, onset or end of growth there is unsure. Up to 400 °C the film is etched as MoF4 in only some functionals (300 to 400 °C in RPBE), so that may be their error. Near or below the simulated amounts of F*, DFT's layers rebuild the face or react, so their saturation is unsure, and a real face may go on reacting.", "rev-vdW-DF2": {"outcomes": {"50 to 75 °C": "no growth of Mo3Si", "100 to 125 °C": "self-limited growth, off the film's composition", "150 to 275 °C": "no growth of Mo3Si", "300 to 500 °C": "self-limited growth, off the film's composition", "525 °C": "self-limited growth; a dose converts or removes nearly all of the main solid within reach, so the amounts may depend on that assumed depth", "550 to 650 °C": "etching; a dose converts or removes nearly all of the main solid within reach, so the amounts may depend on that assumed depth"}, "°C": [100, 150, 200, 250, 300, 350, 400], "Mo in a cycle": [0.27, 0.052, 0, 0.025, 0.2, 0.81, 1.8], "Si in a cycle": [0, 0, 0, 0, 0, 0, 0], "Mo from the precursor alone": [0, 0, 0, 0, 0, 0, 0], "at_75_°C_where_the_cycles_give_no_growth": {"left_on_each_nm2": {"Cl*": 7.0, "MoF*": 5.2}}}, "r²SCAN+rVV10": {"outcomes": {"50 to 100 °C": "no growth of Mo3Si", "125 to 250 °C": "self-limited growth, off the film's composition", "275 to 425 °C": "no growth of Mo3Si", "450 °C": "etching", "475 °C": "no growth of Mo3Si; a dose converts or removes nearly all of the main solid within reach, so the amounts may depend on that assumed depth", "500 to 650 °C": "self-limited growth, off the film's composition; a dose converts or removes nearly all of the main solid within reach, so the amounts may depend on that assumed depth"}, "°C": [100, 150, 200, 250, 300, 350, 400], "Mo in a cycle": [0.14, 0.64, 1.9, 0.2, 0.11, 0.0081, -0.11], "Si in a cycle": [0.11, 0, 0, 0, 0, 0, -0.036], "Mo from the precursor alone": [0, 0.0075, 0, 0, 0, 0, 0], "still_changing_in_the_last_cycle": "75 °C", "at_100_°C_where_the_cycles_give_no_growth": {"left_on_each_nm2": {"Cl*": 6.5, "MoF*": 5.2}}}, "optB88-vdW": {"outcomes": {"50 to 100 °C": "no growth of Mo3Si", "125 to 175 °C": "self-limited growth, off the film's composition", "200 to 275 °C": "no growth of Mo3Si", "300 to 500 °C": "self-limited growth, off the film's composition", "525 to 550 °C": "etching", "575 to 650 °C": "etching; a dose converts or removes nearly all of the main solid within reach, so the amounts may depend on that assumed depth"}, "°C": [100, 150, 200, 250, 300, 350, 400], "Mo in a cycle": [0.12, 0.57, 0.0099, 0.032, 0.16, 0.64, 1.4], "Si in a cycle": [-0.0051, 0, 0, 0, 0, 0, 0], "Mo from the precursor alone": [0.022, 0.075, 0, 0, 0, 0, 0], "earlier_cycles_that_did_grow_where_the_last_doesn't,_if_ten_or_more": {"100 °C": 11}, "at_100_°C_where_the_cycles_give_no_growth": {"left_on_each_nm2": {"Cl*": 6.1, "F*": 5.5, "MoF3*": 2.4, "MoCl3*": 0.32}}}, "RPBE": {"outcomes": {"50 to 275 °C": "no growth of Mo3Si", "300 to 400 °C": "etching", "425 to 650 °C": "etching; a dose converts or removes nearly all of the main solid within reach, so the amounts may depend on that assumed depth"}, "°C": [100, 150, 200, 250, 300, 350, 400], "Mo in a cycle": [0, 0, 0, -0.0083, -0.43, -1.3, -3.1], "Si in a cycle": [0, 0, 0, 0, -0.14, -0.42, -1.0], "Mo from the precursor alone": [0, 0, 0, 0, 0, "etches all within reach", "etches all within reach"], "where_the_film_loses_almost_only_Si,_which_can't_last": "50 to 75 °C", "at_275_°C_where_the_cycles_give_no_growth": {"left_on_each_nm2": {"F*": 10}}}, "rev-vdW-DF2, if every adsorbate crowds every other": {"50 to 350 °C": "no growth of Mo3Si", "375 to 550 °C": "self-limited growth, off the film's composition", "575 to 650 °C": "etching; a dose converts or removes nearly all of the main solid within reach, so the amounts may depend on that assumed depth"}, "rev-vdW-DF2, if a metal atom can join or leave the film with one halogen, as at a kink": {"50 to 75 °C": "no growth of Mo3Si", "100 to 250 °C": "self-limited growth, off the film's composition", "275 to 300 °C": "etching", "325 to 650 °C": "etching; a dose converts or removes nearly all of the main solid within reach, so the amounts may depend on that assumed depth"}}, "one_simulated_cycle": {"about": "Cycle 4 of rev-vdW-DF2's simulation at 325 °C, on each nm². Only the largest amounts are given.", "doses": [{"dose": "MoF5", "gases_given_off_less_taken_up": {"MoF5(g)": -11, "MoF4(g)": 10, "MoF6(g)": 0.19}, "left_after_its_purge": {"F*": 18}, "change_in_solids": {"Mo(s)": 0.44}}, {"dose": "Si2Cl6", "gases_given_off_less_taken_up": {"SiF4(g)": 2.6, "Si2Cl6(g)": -1.3, "SiClF3(g)": 0.041, "MoCl4(g)": 0.012}, "left_after_its_purge": {"F*": 7.2, "Cl*": 4.6, "MoCl3*": 1.0, "MoCl2*": 0.1}, "change_in_solids": {"Mo(s)": -1.1}}, {"dose": "H2", "gases_given_off_less_taken_up": {"HCl(g)": 7.9, "H2(g)": -4.8, "HF(g)": 1.7}, "left_after_its_purge": {"F*": 5.4}, "change_in_solids": {"Mo(s)": 1.1}}]}, "simulated_window_up_to_400_°C": {"rev-vdW-DF2": "none", "r²SCAN+rVV10": "none", "optB88-vdW": "none", "RPBE": "none", "agreement": "No functional has one.", "rev-vdW-DF2, if every adsorbate crowds every other": "none", "rev-vdW-DF2, if a metal atom can join or leave the film with one halogen, as at a kink": "none", "self-limited growth, without the window's other conditions": {"rev-vdW-DF2": "100 to 125 and 300 to 400 °C", "r²SCAN+rVV10": "125 to 250 °C", "optB88-vdW": "125 to 175 and 300 to 400 °C", "RPBE": "none"}}}